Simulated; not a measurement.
{"material": "NiGa on 3C-SiC(001)", "family": "contacts to silicon carbide", "design": {"semiconductor": "3C-SiC", "face": "(001)", "contact": "NiGa"}, "name": "NiGa on 3C-SiC(001)", "semiconductor": "3C-SiC", "semiconductor_face": "(001)", "contact": "NiGa", "contact_structure": "CsCl type", "contact_space_group": "Pm-3m", "spin": "none, so any magnetic order is left out", "terminating_element": null, "segregated_element": null, "method": "Periodic cells of alternating semiconductor and contact, each with two interfaces and its own orientation of the contact, which takes the strain. The learned potential PET-MAD chose each cell's endings and arrangement. Our DFT code then relaxed all but the semiconductor's middle in r²SCAN (PAW, 480 eV). A barrier joins r²SCAN's Fermi level to the bulk's HSE06 band edges through the electrostatic potential in that middle, with spin–orbit coupling in the valence edge. It and the interface energy are means of the cell's two interfaces. The interface energy is against the bulk semiconductor and the strained contact, whose strain energy is the learned potential's, at the chemical potentials given, which are in the middle of any range that is left free, and against the pure element for any added atoms. That with no reservoir has each cell at the potentials that favour it least, of those that the two crystals allow. A relaxation has settled once its forces are under 0.12 eV/Å and the next step promises under 0.03 eV, or once they are under 0.35 eV/Å and two steps have gained under 0.03 eV.", "check_against_measurements": {"summary": "This method failed its comparison with measurements on such contacts. Against 8 published barriers of cleanly laid or reacted contacts on bare 6H-SiC, it was 0.39 eV off (root mean square), and 0.18 eV too high on average. Seven more, on oxygen-covered 3C-SiC, were 0.71 eV too low. Over all 15, the difference between two contacts was 0.51 eV off, which is worse than the 0.41 eV of predicting none, and had the right sign in only 12 of 23 pairs that differ by 0.2 eV or more. Most compounds, and interface energies, are unchecked. The calculated gaps are 0.11 to 0.14 eV under the measured ones in Hara's thesis (Kyoto University). So these values are this method's, and aren't known to be a real contact's.", "properties": {}}, "notes": ["every interface is clean and at 0 K; the search lets the outer 3 to 4 Å of each crystal mix, which for a reactive metal can take up most or all of the contact, as that may be only 11 Å thick", "the search is short and can miss the lowest arrangement, and the barriers have no image lowering or band bending", "the k-mesh is shifted to leave out the zone's centre, so states at a band's very edge aren't sampled; a negative barrier means that the Fermi level lies in the band, and its size is rough", "VASP supplied the band edges' small steps from the k-mesh to the true extrema, and the spin–orbit shift"], "electron_barrier_eV": 0.91, "hole_barrier_eV": 1.31, "hse06_band_gap_eV": 2.22, "interface_energy_J_per_m2": 1.11, "interface_energy_with_no_reservoir_J_per_m2": 1.64, "values_are": "means over the cells", "cells_without_a_result": 0, "barrier_standard_error_eV": 0.19, "barrier_standard_error_is": "from the 0.27 eV by which such a contact's cells usually scatter", "chemical_potentials_against_the_elements_eV": {"Si": -0.36, "C": -0.36, "Ni": -0.36, "Ga": -0.36}, "cells": [{"contact_face": "(100)", "contact_strains_percent": [7.0, 7.0], "area_angstrom2": 37.9, "formula": "C36Ga20Ni24Si40", "electron_barrier_eV": 1.06, "hole_barrier_eV": 1.16, "interface_energy_J_per_m2": 0.82, "k_mesh": [4, 4, 1], "largest_force_eV_per_angstrom": 0.054, "relaxation_settled": true, "thickest_mixed_layer_angstrom": 0.0, "contact_atoms": 44, "contact_atoms_over_3.6_angstrom_from_the_semiconductors": 28, "structure_from_the_learned_potential": {"lattice_angstrom": [[6.157, 0.0, 0.0], [0.0, 6.157, 0.0], [-3.076, -0.007, 36.063]], "species": ["Ni", "Ni", "Ni", "Ni", "Ga", "Ga", "Ga", "Ga", "Ni", "Ni", "Ni", "Ni", "Si", "Si", "Si", "Si", "C", "C", "C", "C", "Si", "Si", "Si", "Si", "C", "C", "C", "C", "Si", "Si", "Si", "Si", "C", "C", "C", "C", "Si", "Si", "Si", "Si", "C", "C", "C", "C", "Si", "Si", "Si", "Si", "C", "C", "C", "C", "Si", "Si", "Si", "Si", "C", "C", "C", "C", "Si", "Si", "Si", "Si", "C", "C", "C", "C", "Si", "Si", "Si", "Si", "C", "C", "C", "C", "Si", "Si", "Si", "Si", "C", "C", "C", "C", "Si", "Si", "Si", "Si", "Ni", "Ni", "Ni", "Ni", "Ga", "Ga", "Ga", "Ga", "Ni", "Ni", "Ni", "Ni", "Ga", "Ga", "Ga", "Ga", "Ni", "Ni", "Ni", "Ni", "Ga", "Ga", "Ga", "Ga", "Ni", "Ni", "Ni", "Ni", "Ga", "Ga", "Ga", "Ga"], "cartesian_positions_angstrom": [[3.08, 1.544, -14.664], [0.001, 4.622, -14.664], [6.154, 1.541, -14.664], [3.076, 4.619, -14.664], [1.543, 6.164, -13.231], [1.541, 3.083, -13.231], [4.62, 6.161, -13.231], [4.621, 3.085, -13.231], [3.08, 1.545, -12.09], [6.157, 1.544, -12.09], [0.002, 4.624, -12.089], [3.078, 4.622, -12.089], [1.54, 1.545, -10.373], [1.54, 4.623, -10.372], [4.619, 4.623, -10.373], [4.619, 1.545, -10.372], [1.539, 3.083, -9.255], [1.539, 6.162, -9.255], [4.617, 3.084, -9.255], [4.617, 0.005, -9.256], [-0.0, 0.004, -8.175], [3.078, 3.083, -8.174], [-0.0, 3.083, -8.174], [3.078, 0.004, -8.175], [-0.001, 1.543, -7.082], [3.077, 1.543, -7.082], [3.077, 4.622, -7.081], [6.156, 4.622, -7.081], [1.538, 1.541, -5.992], [1.538, 4.619, -5.991], [4.617, 1.541, -5.992], [4.617, 4.619, -5.992], [1.539, 0.002, -4.899], [1.539, 3.08, -4.898], [4.618, 0.002, -4.899], [4.618, 3.079, -4.899], [3.079, 3.079, -3.81], [3.079, 0.0, -3.81], [6.157, 3.079, -3.81], [6.157, 0.0, -3.81], [3.079, 4.618, -2.721], [3.079, 1.539, -2.721], [6.157, 4.618, -2.721], [6.157, 1.539, -2.721], [4.618, 1.539, -1.633], [4.618, 4.618, -1.633], [1.539, 1.539, -1.633], [1.539, 4.618, -1.633], [4.618, 3.079, -0.544], [4.618, 0.0, -0.544], [1.539, 3.079, -0.544], [1.539, 0.0, -0.544], [0.0, 0.0, 0.544], [0.0, 3.079, 0.544], [3.079, 0.0, 0.544], [3.079, 3.079, 0.544], [0.0, 1.539, 1.633], [0.0, 4.618, 1.633], [3.079, 1.539, 1.633], [3.079, 4.618, 1.633], [1.539, 4.618, 2.721], [1.539, 1.539, 2.721], [4.618, 4.618, 2.721], [4.618, 1.539, 2.721], [1.539, 0.0, 3.81], [1.539, 3.079, 3.81], [4.618, 0.0, 3.81], [4.618, 3.079, 3.81], [3.079, 3.076, 4.902], [3.079, -0.002, 4.903], [6.158, 3.076, 4.902], [6.157, -0.002, 4.902], [3.078, 1.537, 5.992], [6.157, 4.615, 5.992], [3.078, 4.614, 5.992], [6.157, 1.536, 5.992], [1.54, 1.535, 7.085], [4.618, 1.534, 7.085], [1.54, 4.613, 7.085], [4.618, 4.614, 7.085], [1.54, 3.074, 8.165], [4.618, 3.074, 8.164], [4.618, 6.153, 8.166], [1.539, 6.152, 8.165], [6.157, 3.074, 9.28], [3.079, -0.004, 9.28], [3.079, 3.074, 9.281], [6.158, 6.153, 9.281], [3.084, 4.611, 10.996], [6.159, 4.609, 10.996], [3.08, 1.531, 10.996], [0.005, 1.533, 10.996], [1.543, 6.149, 12.134], [4.623, -0.004, 12.134], [1.545, 3.074, 12.134], [4.621, 3.071, 12.134], [3.082, 4.614, 13.571], [6.154, 4.61, 13.571], [3.076, 1.531, 13.571], [0.004, 1.535, 13.571], [4.622, 6.155, 14.839], [4.62, 3.072, 14.839], [1.541, 6.15, 14.839], [1.544, 3.076, 14.839], [3.082, 4.614, 16.174], [3.078, 1.534, 16.174], [-0.001, 4.612, 16.174], [0.003, 1.536, 16.174], [4.623, 6.155, 17.483], [4.621, 3.074, 17.483], [1.542, 6.153, 17.483], [1.544, 3.076, 17.483], [3.081, 4.615, 18.795], [3.078, 1.535, 18.795], [-0.0, 4.613, 18.795], [0.003, 1.536, 18.795], [4.622, 6.156, 20.127], [4.62, 3.074, 20.127], [1.542, 6.153, 20.127], [1.544, 3.078, 20.127]]}, "structure_relaxed_in_r2scan": {"lattice_angstrom": [[6.157, 0.0, 0.0], [0.0, 6.157, 0.0], [-3.076, -0.007, 36.02]], "species": ["Ni", "Ni", "Ni", "Ni", "Ga", "Ga", "Ga", "Ga", "Ni", "Ni", "Ni", "Ni", "Si", "Si", "Si", "Si", "C", "C", "C", "C", "Si", "Si", "Si", "Si", "C", "C", "C", "C", "Si", "Si", "Si", "Si", "C", "C", "C", "C", "Si", "Si", "Si", "Si", "C", "C", "C", "C", "Si", "Si", "Si", "Si", "C", "C", "C", "C", "Si", "Si", "Si", "Si", "C", "C", "C", "C", "Si", "Si", "Si", "Si", "C", "C", "C", "C", "Si", "Si", "Si", "Si", "C", "C", "C", "C", "Si", "Si", "Si", "Si", "C", "C", "C", "C", "Si", "Si", "Si", "Si", "Ni", "Ni", "Ni", "Ni", "Ga", "Ga", "Ga", "Ga", "Ni", "Ni", "Ni", "Ni", "Ga", "Ga", "Ga", "Ga", "Ni", "Ni", "Ni", "Ni", "Ga", "Ga", "Ga", "Ga", "Ni", "Ni", "Ni", "Ni", "Ga", "Ga", "Ga", "Ga"], "cartesian_positions_angstrom": [[3.082, 1.545, -14.624], [0.004, 4.624, -14.624], [6.154, 1.54, -14.624], [3.076, 4.619, -14.624], [1.541, 6.162, -13.227], [1.538, 3.08, -13.227], [4.616, 6.159, -13.227], [4.62, 3.084, -13.227], [3.08, 1.544, -12.087], [6.156, 1.541, -12.087], [0.001, 4.623, -12.087], [3.077, 4.619, -12.087], [1.539, 1.541, -10.37], [1.539, 4.62, -10.369], [4.618, 4.62, -10.37], [4.618, 1.541, -10.369], [1.54, 3.081, -9.27], [1.54, 6.159, -9.27], [4.618, 3.081, -9.271], [4.618, 0.002, -9.27], [0.0, 0.002, -8.179], [3.079, 3.081, -8.18], [0.0, 3.081, -8.18], [3.079, 0.002, -8.179], [0.0, 1.542, -7.088], [3.079, 1.542, -7.088], [3.079, 4.619, -7.088], [6.158, 4.619, -7.088], [1.539, 1.54, -5.995], [1.54, 4.619, -5.994], [4.618, 1.54, -5.995], [4.618, 4.619, -5.994], [1.539, 0.001, -4.903], [1.539, 3.079, -4.904], [4.618, 0.001, -4.903], [4.618, 3.079, -4.904], [3.079, 3.079, -3.81], [3.079, 0.0, -3.81], [6.157, 3.079, -3.81], [6.157, 0.0, -3.81], [3.079, 4.618, -2.721], [3.079, 1.539, -2.721], [6.157, 4.618, -2.721], [6.157, 1.539, -2.721], [4.618, 1.539, -1.633], [4.618, 4.618, -1.633], [1.539, 1.539, -1.633], [1.539, 4.618, -1.633], [4.618, 3.079, -0.544], [4.618, 0.0, -0.544], [1.539, 3.079, -0.544], [1.539, 0.0, -0.544], [0.0, 0.0, 0.544], [0.0, 3.079, 0.544], [3.079, 0.0, 0.544], [3.079, 3.079, 0.544], [0.0, 1.539, 1.633], [0.0, 4.618, 1.633], [3.079, 1.539, 1.633], [3.079, 4.618, 1.633], [1.539, 4.618, 2.721], [1.539, 1.539, 2.721], [4.618, 4.618, 2.721], [4.618, 1.539, 2.721], [1.539, 0.0, 3.81], [1.539, 3.079, 3.81], [4.618, 0.0, 3.81], [4.618, 3.079, 3.81], [3.079, 3.078, 4.903], [3.079, -0.001, 4.903], [6.157, 3.078, 4.904], [6.157, -0.001, 4.903], [3.078, 1.538, 5.998], [6.157, 4.617, 5.998], [3.078, 4.617, 5.998], [6.157, 1.538, 5.998], [1.539, 1.538, 7.09], [4.618, 1.538, 7.09], [1.539, 4.616, 7.09], [4.618, 4.616, 7.09], [1.54, 3.077, 8.182], [4.618, 3.076, 8.182], [4.618, 6.155, 8.182], [1.539, 6.155, 8.182], [6.157, 3.076, 9.282], [3.079, -0.002, 9.282], [3.079, 3.076, 9.283], [6.157, 6.155, 9.283], [3.084, 4.616, 11.001], [6.155, 4.614, 11.001], [3.077, 1.535, 11.001], [0.005, 1.537, 11.001], [1.54, 6.15, 12.142], [4.621, 0.0, 12.142], [1.542, 3.079, 12.142], [4.618, 3.072, 12.142], [3.087, 4.617, 13.54], [6.154, 4.611, 13.54], [3.076, 1.533, 13.54], [0.008, 1.538, 13.54], [4.622, 6.157, 14.848], [4.618, 3.071, 14.848], [1.54, 6.149, 14.848], [1.544, 3.079, 14.848], [3.086, 4.616, 16.15], [3.077, 1.533, 16.15], [-0.002, 4.611, 16.15], [0.007, 1.538, 16.15], [4.622, 6.157, 17.47], [4.619, 3.072, 17.47], [1.54, 6.15, 17.47], [1.544, 3.078, 17.47], [3.085, 4.617, 18.79], [3.078, 1.533, 18.79], [-0.001, 4.612, 18.79], [0.006, 1.538, 18.79], [4.623, 6.157, 20.091], [4.619, 3.072, 20.091], [1.54, 6.151, 20.091], [1.544, 3.078, 20.091]]}}, {"contact_face": "(210)", "contact_strains_percent": [7.0, -4.3], "area_angstrom2": 37.9, "formula": "C40Ga18Ni20Si44", "electron_barrier_eV": 0.76, "hole_barrier_eV": 1.46, "interface_energy_J_per_m2": 1.41, "k_mesh": [4, 4, 1], "largest_force_eV_per_angstrom": 0.096, "relaxation_settled": true, "thickest_mixed_layer_angstrom": 0.0, "contact_atoms": 38, "contact_atoms_over_3.6_angstrom_from_the_semiconductors": 24, "structure_from_the_learned_potential": {"lattice_angstrom": [[6.157, 0.0, 0.0], [0.0, 6.157, 0.0], [-1.534, -0.184, 36.222]], "species": ["Ga", "Ga", "Ni", "Ni", "Ga", "Ga", "Ga", "Ga", "Ni", "Ni", "Ni", "Ni", "Si", "Si", "Si", "Si", "C", "C", "C", "C", "Si", "Si", "Si", "Si", "C", "C", "C", "C", "Si", "Si", "Si", "Si", "C", "C", "C", "C", "Si", "Si", "Si", "Si", "C", "C", "C", "C", "Si", "Si", "Si", "Si", "C", "C", "C", "C", "Si", "Si", "Si", "Si", "C", "C", "C", "C", "Si", "Si", "Si", "Si", "C", "C", "C", "C", "Si", "Si", "Si", "Si", "C", "C", "C", "C", "Si", "Si", "Si", "Si", "C", "C", "C", "C", "Si", "Si", "Si", "Si", "C", "C", "C", "C", "Si", "Si", "Si", "Si", "Ni", "Ni", "Ni", "Ni", "Ga", "Ga", "Ga", "Ga", "Ni", "Ni", "Ga", "Ga", "Ni", "Ni", "Ga", "Ga", "Ni", "Ni", "Ga", "Ga", "Ni", "Ni", "Ga", "Ga", "Ni", "Ni"], "cartesian_positions_angstrom": [[1.544, 2.064, -15.043], [4.623, 2.063, -15.042], [0.002, 3.971, -14.494], [3.08, 3.971, -14.494], [1.546, 5.938, -13.647], [4.624, 5.938, -13.647], [1.542, 3.106, -12.662], [4.62, 3.106, -12.662], [3.077, 1.289, -12.068], [6.155, 1.289, -12.068], [0.002, 4.841, -12.051], [3.08, 4.841, -12.051], [4.616, 1.516, -10.39], [1.538, 1.515, -10.39], [4.62, 4.652, -10.359], [1.541, 4.652, -10.359], [1.539, 3.076, -9.286], [4.618, 3.076, -9.286], [1.54, 0.013, -9.23], [4.617, 0.014, -9.23], [0.0, 3.078, -8.189], [3.079, 3.078, -8.19], [3.079, 0.008, -8.157], [0.0, 0.008, -8.158], [-0.001, 4.614, -7.087], [3.078, 4.613, -7.087], [6.156, 1.55, -7.079], [3.078, 1.55, -7.079], [1.539, 4.616, -5.993], [4.618, 4.616, -5.993], [4.618, 1.545, -5.989], [1.539, 1.545, -5.989], [1.539, 0.001, -4.902], [1.539, 3.081, -4.898], [4.618, 0.001, -4.903], [4.617, 3.081, -4.898], [3.079, 3.079, -3.81], [3.079, 0.0, -3.81], [6.157, 3.079, -3.81], [6.157, 0.0, -3.81], [3.079, 4.618, -2.721], [3.079, 1.539, -2.721], [6.157, 4.618, -2.721], [6.157, 1.539, -2.721], [4.618, 1.539, -1.633], [4.618, 4.618, -1.633], [1.539, 1.539, -1.633], [1.539, 4.618, -1.633], [4.618, 3.079, -0.544], [4.618, 0.0, -0.544], [1.539, 3.079, -0.544], [1.539, 0.0, -0.544], [0.0, 0.0, 0.544], [0.0, 3.079, 0.544], [3.079, 0.0, 0.544], [3.079, 3.079, 0.544], [0.0, 1.539, 1.633], [0.0, 4.618, 1.633], [3.079, 1.539, 1.633], [3.079, 4.618, 1.633], [1.539, 4.618, 2.721], [1.539, 1.539, 2.721], [4.618, 4.618, 2.721], [4.618, 1.539, 2.721], [1.539, 0.0, 3.81], [1.539, 3.079, 3.81], [4.618, 0.0, 3.81], [4.618, 3.079, 3.81], [3.079, 3.076, 4.899], [3.079, -0.001, 4.899], [6.158, 3.076, 4.899], [6.158, -0.001, 4.9], [-0.001, 4.615, 5.986], [3.079, 4.615, 5.986], [-0.0, 1.538, 5.994], [3.079, 1.538, 5.994], [4.618, 4.613, 7.074], [1.54, 4.612, 7.073], [4.618, 1.535, 7.087], [1.54, 1.536, 7.086], [4.618, 6.144, 8.171], [1.539, 6.143, 8.169], [4.618, 3.083, 8.174], [1.539, 3.084, 8.175], [3.078, 6.137, 9.259], [6.158, 6.137, 9.259], [3.079, 3.087, 9.266], [6.157, 3.087, 9.267], [3.08, 1.527, 10.312], [6.158, 1.526, 10.312], [3.079, 4.617, 10.385], [6.157, 4.618, 10.385], [1.541, 1.541, 11.403], [4.619, 1.541, 11.404], [1.54, 4.614, 11.519], [4.618, 4.614, 11.52], [1.54, 2.882, 13.156], [4.627, 2.882, 13.156], [4.611, 0.207, 13.187], [1.547, 0.207, 13.187], [0.004, 4.589, 13.815], [3.082, 4.578, 13.817], [0.008, 1.72, 14.673], [3.086, 1.726, 14.673], [4.626, 3.693, 15.614], [1.539, 3.693, 15.614], [3.087, 5.618, 16.151], [0.009, 5.618, 16.155], [4.623, 1.287, 16.768], [1.546, 1.287, 16.768], [0.007, 3.105, 17.419], [3.086, 3.106, 17.415], [4.623, 4.975, 18.01], [1.548, 4.975, 18.01], [0.008, 0.67, 18.654], [3.087, 0.671, 18.654], [4.624, 2.517, 19.315], [1.547, 2.517, 19.315], [0.009, 4.38, 19.907], [3.087, 4.38, 19.907], [4.626, 0.049, 20.528], [1.547, 0.049, 20.528]]}, "structure_relaxed_in_r2scan": {"lattice_angstrom": [[6.157, 0.0, 0.0], [0.0, 6.157, 0.0], [-1.535, -0.231, 36.112]], "species": ["Ga", "Ga", "Ni", "Ni", "Ga", "Ga", "Ga", "Ga", "Ni", "Ni", "Ni", "Ni", "Si", "Si", "Si", "Si", "C", "C", "C", "C", "Si", "Si", "Si", "Si", "C", "C", "C", "C", "Si", "Si", "Si", "Si", "C", "C", "C", "C", "Si", "Si", "Si", "Si", "C", "C", "C", "C", "Si", "Si", "Si", "Si", "C", "C", "C", "C", "Si", "Si", "Si", "Si", "C", "C", "C", "C", "Si", "Si", "Si", "Si", "C", "C", "C", "C", "Si", "Si", "Si", "Si", "C", "C", "C", "C", "Si", "Si", "Si", "Si", "C", "C", "C", "C", "Si", "Si", "Si", "Si", "C", "C", "C", "C", "Si", "Si", "Si", "Si", "Ni", "Ni", "Ni", "Ni", "Ga", "Ga", "Ga", "Ga", "Ni", "Ni", "Ga", "Ga", "Ni", "Ni", "Ga", "Ga", "Ni", "Ni", "Ga", "Ga", "Ni", "Ni", "Ga", "Ga", "Ni", "Ni"], "cartesian_positions_angstrom": [[1.542, 2.07, -14.983], [4.62, 2.07, -14.982], [0.002, 3.966, -14.45], [3.08, 3.966, -14.45], [1.54, 5.925, -13.607], [4.618, 5.925, -13.607], [1.54, 3.13, -12.622], [4.619, 3.13, -12.621], [3.08, 1.289, -12.138], [6.158, 1.289, -12.138], [0.001, 4.848, -12.028], [3.079, 4.848, -12.028], [4.619, 1.51, -10.41], [1.54, 1.51, -10.411], [4.618, 4.641, -10.351], [1.54, 4.641, -10.35], [1.54, 3.064, -9.299], [4.618, 3.064, -9.299], [1.54, 0.012, -9.248], [4.618, 0.012, -9.248], [0.0, 3.069, -8.198], [3.079, 3.069, -8.198], [3.079, 0.009, -8.165], [0.0, 0.009, -8.165], [-0.0, 4.611, -7.096], [3.078, 4.611, -7.096], [6.157, 1.546, -7.082], [3.078, 1.546, -7.082], [1.539, 4.614, -5.998], [4.618, 4.614, -5.998], [4.618, 1.543, -5.992], [1.539, 1.543, -5.992], [1.539, -0.001, -4.906], [1.539, 3.08, -4.901], [4.618, -0.001, -4.906], [4.618, 3.08, -4.901], [3.079, 3.079, -3.81], [3.079, 0.0, -3.81], [6.157, 3.079, -3.81], [6.157, 0.0, -3.81], [3.079, 4.618, -2.721], [3.079, 1.539, -2.721], [6.157, 4.618, -2.721], [6.157, 1.539, -2.721], [4.618, 1.539, -1.633], [4.618, 4.618, -1.633], [1.539, 1.539, -1.633], [1.539, 4.618, -1.633], [4.618, 3.079, -0.544], [4.618, 0.0, -0.544], [1.539, 3.079, -0.544], [1.539, 0.0, -0.544], [0.0, 0.0, 0.544], [0.0, 3.079, 0.544], [3.079, 0.0, 0.544], [3.079, 3.079, 0.544], [0.0, 1.539, 1.633], [0.0, 4.618, 1.633], [3.079, 1.539, 1.633], [3.079, 4.618, 1.633], [1.539, 4.618, 2.721], [1.539, 1.539, 2.721], [4.618, 4.618, 2.721], [4.618, 1.539, 2.721], [1.539, 0.0, 3.81], [1.539, 3.079, 3.81], [4.618, 0.0, 3.81], [4.618, 3.079, 3.81], [3.079, 3.076, 4.903], [3.079, -0.001, 4.904], [6.157, 3.076, 4.903], [6.157, -0.001, 4.904], [0.0, 4.614, 5.995], [3.078, 4.614, 5.995], [0.0, 1.538, 6.001], [3.078, 1.538, 6.0], [4.618, 4.612, 7.086], [1.54, 4.612, 7.086], [4.618, 1.536, 7.095], [1.54, 1.536, 7.095], [4.618, 6.144, 8.179], [1.54, 6.144, 8.18], [4.618, 3.08, 8.192], [1.54, 3.08, 8.192], [3.079, 6.14, 9.27], [6.157, 6.139, 9.27], [3.079, 3.082, 9.288], [6.158, 3.082, 9.288], [3.079, 1.518, 10.346], [6.158, 1.517, 10.346], [3.079, 4.624, 10.396], [6.158, 4.625, 10.396], [1.54, 1.53, 11.427], [4.618, 1.53, 11.427], [1.54, 4.604, 11.522], [4.619, 4.604, 11.522], [1.537, 2.902, 13.152], [4.627, 2.902, 13.152], [4.611, 0.228, 13.284], [1.55, 0.228, 13.284], [0.003, 4.6, 13.779], [3.082, 4.587, 13.78], [0.004, 1.772, 14.695], [3.082, 1.779, 14.695], [4.627, 3.723, 15.575], [1.54, 3.723, 15.575], [3.085, 5.653, 16.099], [0.006, 5.653, 16.105], [4.623, 1.305, 16.745], [1.546, 1.305, 16.745], [0.006, 3.115, 17.379], [3.084, 3.116, 17.375], [4.623, 4.974, 17.941], [1.547, 4.974, 17.941], [0.006, 0.671, 18.625], [3.085, 0.671, 18.625], [4.623, 2.526, 19.283], [1.546, 2.526, 19.283], [0.006, 4.378, 19.862], [3.085, 4.379, 19.863], [4.625, 0.025, 20.493], [1.546, 0.025, 20.493]]}}], "notes_on_the_results": {"notes": ["the search could add or remove atoms at the chemical potentials given, as if from a reservoir, and the interface energy includes what that gained; had the two crystals been their only source, with pure elements left over, the same cells would give 1.64 J/m², or less if those elements reacted in turn"]}, "run_times": ["structure search with the learned potential PET-MAD, 5 runs (120 to 247 atoms): 640 to 1,425 s each on 16 vCPUs (AMD EPYC).", "r²SCAN relaxation in our DFT code, 2 runs (120 to 122 atoms): 45 to 54 s each on 16 vCPUs (AMD EPYC).", "r²SCAN single point in our DFT code (120 atoms): 554 s on 16 vCPUs (AMD EPYC).", "r²SCAN single point in our DFT code (122 atoms): 66 s on 16 vCPUs (AMD EPYC)."]}